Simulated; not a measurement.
{"formula": "SrCa7Mn7TiO22", "space_group": "Cm", "property": "orbital make-up of the electronic states", "method": {"name": "r²SCAN+U (U = 1.7 eV on Mn and 1.4 eV on Ti), with Löwdin's projections of the states", "program": "our DFT code", "known_error": "In our tests on eleven compounds of Cr to Ni, VASP's U, which acts on other orbitals than our DFT code's, gave the d states 1 to 9 points more of the valence edge, in one made the lowest empty state another band's, and moved the d states' centre up by up to 0.4 eV and the anion's p down by up to 0.6 in the five where those were compared, while another choice of orbitals often changes a share by 10 to 60% of itself."}, "notes": ["Our DFT code projects the states on free atoms' orbitals, made orthogonal by Löwdin's method, and our own script averages over energy, so counts and shares are approximate.", "A shell's centre is the mean energy of the middle 80% of its filled states, over all its element's atoms, and its marks are the means around their 10% and 90% points. Its count includes its share of the bonds, so a formally empty shell has one too.", "What a shell has below the lowest energy that is counted, as in the 2s bands of N, O and F, is left out, so its count can be short.", "Energies are from the Fermi level, and states are counted down to −12 eV. A shell may have gaps between its marks, so its centre is a mean and needn't be a level. Weight in a distant band can pull a mark far out, and the centre too.", "The U lowers the filled states of the shell that it acts on and raises the empty ones, so these figures depend on its size.", "Densities of states are of both spins, and are converged to about 5%, except beside narrow peaks and in dips. Those at the Fermi level are averaged over about 0.1 eV, so beside a steep edge they take in its tail.", "The rest of the states lies in shells that aren't named, such as most elements' outer s, or in no orbital, as between the atoms. Most metals' empty p shells aren't projected on, so their neighbours' counts and shares take in part of that weight.", "The empty d shells of Sr and Ca are projected on for the shares, and not for the counts.", "The d shells of Sr and Ca are wide enough to take in part of the neighbours' states, so their weight at the Fermi level can be too high.", "The remaining notes are on the crystal's structure and ground state.", "r²SCAN+U can choose the wrong magnetic order, or give one to a crystal that really has none."], "caution": "The crystal's structure or ground state is in some doubt; see the notes after the results.", "values": {"filled_shells": {"Mn 3d": {"electrons_per_atom": 4.9, "centre_eV": -4.58, "lower_mark_eV": -6.4, "upper_mark_eV": -1.6}, "Ti 3d": {"electrons_per_atom": 2.1, "centre_eV": -4.75, "lower_mark_eV": -6.1, "upper_mark_eV": -2.6}, "O 2p": {"electrons_per_atom": 5.1, "centre_eV": -3.57, "lower_mark_eV": -6.0, "upper_mark_eV": -1.7}}, "states_at_the_fermi_level_per_eV_per_atom": 0.055, "mean_states_per_eV_per_atom_in_ranges_from_the_fermi_level": {"−1.5 to 0 eV": 0.16, "−0.3 to 0 eV": 0.057, "0 to 0.3 eV": 0.059, "0 to 1.5 eV": 0.11}, "shares_at_the_fermi_level_percent": {"Mn 3d": 55, "O 2p": 34, "Ca 3d": 2, "Ti 3d": 1, "the rest": 9}, "states_at_the_fermi_level_per_eV_per_atom_of_its_element": {"Sr 4d": 0.008, "Ca 3d": 0.005, "Mn 3d": 0.16, "Ti 3d": 0.011, "O 2p": 0.033}}, "structure": {"cell": {"a": 10.622, "b": 10.658, "c": 7.659, "beta": 89.96}, "sites": [["Sr", "2a", -0.0081, 0, -0.0233], ["Ca", "2a", -0.003, 0, 0.4827], ["Ca", "2a", 0.4768, 0, 0.4808], ["Ca", "2a", 0.5008, 0, 0.9758], ["Ca", "4b", 0.2407, 0.2461, 0.9762], ["Ca", "4b", 0.2561, 0.2383, 0.4828], ["Mn", "2a", 0.2456, 0, 0.7259], ["Mn", "2a", 0.2456, 0, 0.2322], ["Mn", "2a", 0.7447, 0, 0.7214], ["Mn", "4b", 0.4994, 0.2497, 0.223], ["Mn", "4b", 0.5, 0.2486, 0.7322], ["Ti", "2a", 0.7386, 0, 0.2556], ["O", "2a", 0.2129, 0, 0.4782], ["O", "2a", 0.6937, 0, 0.4744], ["O", "4b", 0.1265, 0.1268, 0.7723], ["O", "4b", 0.1259, 0.376, 0.1696], ["O", "4b", 0.1265, 0.3761, 0.7884], ["O", "4b", 0.1275, 0.1266, 0.1767], ["O", "4b", 0.3756, 0.1231, 0.2559], ["O", "4b", 0.3756, 0.1229, 0.7059], ["O", "4b", 0.3735, 0.3762, 0.2581], ["O", "4b", 0.3731, 0.3758, 0.6892], ["O", "4b", 0.5351, 0.2456, 0.4766], ["O", "4b", 0.4574, 0.2524, 0.9778]], "relaxed_in": "r²SCAN+U (U = 1.7 eV on Mn and 1.4 eV on Ti)", "starting_structure": "a calculated one from the Materials Project"}, "ground_state": {"method": "r²SCAN+U", "program": "our DFT code", "energy_above_hull_meV_per_atom": 89, "magnetic_order": "ferrimagnetic", "kind_of_order_is_decided_in_this_method": false}, "notes_on_the_results": {"notes": ["Within 1.5 eV of the Fermi level the density of states, per eV and atom and averaged over about 0.1 eV, is highest (0.88) at the lower end of that range. Within 1.5 eV of the Fermi level it is lowest (0.032) at −1.00 eV.", "The remaining notes are on the crystal's structure and ground state.", "The crystal's relaxation moved far from the starting structure.", "The magnetic order is undecided, since the lowest states are too close to rank with confidence.", "Against the structure on which the magnetic orders were first compared, the lowest one's relaxation shifts atoms by up to 0.05 Å.", "The electrons with a U may settle in several states, and this is the lowest that a search found in this cell.", "The crystal comes out as a metal with its U, which suits insulators: a U favours moments, and an order of charges or orbitals that would open a gap can be missed."]}, "run_times": {"this_property": ["Our DFT code, r²SCAN+U single point with density of states, 2 runs (38 atoms, 5×5×5 k-mesh, 9×9×9 k-mesh for the density of states, spin-polarised): 8.7 to 21 min each on 16 vCPUs.", "Of these, the runs added for the analysis of the shells (methods run: r²SCAN+U) used 2.3 vCPU-hours.", "Of these, the runs added for the analysis of the Fermi level (methods run: r²SCAN+U) used 5.6 vCPU-hours.", "A calculation may also rest on runs that weren't added for it."]}}